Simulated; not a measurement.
{"formula": "Cu2HgSnTeSe3", "space_group": "Cm", "property": "Seebeck coefficient against doping and temperature", "of": {"carriers": "holes"}, "method": {"name": "Boltzmann equation at a constant relaxation time, on r²SCAN's bands with spin–orbit coupling and without rVV10", "program": "The DFT code and BoltzTraP2 26.3.1", "known_error": "In our tests on six undoped semimetals at 300 K, it had the wrong sign in four, and missed the measured coefficients by 9 to 177 μV/K. In later tests with the DFT code on ScAs and WSi₂, whose bands overlap by over 1 eV, it had the right signs, and missed their small coefficients by up to 7 μV/K. Our only test on a doped crystal whose bands overlap by over 0.1 eV in r²SCAN was Cu₃SbSe₄, which is really a semiconductor, and there it missed measured coefficients by up to 340 μV/K."}, "notes": ["BoltzTraP2 interpolated the bands from 583 k-points that symmetry leaves distinct, and misses further points near the edges by about 1 meV.", "Each mass is that of one parabolic band with as many holes and the same conductivity or Seebeck coefficient. Those are of the holes alone, and count the undoped crystal's own among them.", "The values without an axis are for grains of all orientations side by side. In so low a symmetry the axes are the conductivity's principal ones, which are found anew at each doping and temperature.", "While one sign of carrier conducts, the coefficient depends on how the relaxation time changes with energy, and not on its length. The second set of values has scattering in proportion to the density of states, which in doped crystals missed measurements by more, nearly always falling short, and sometimes had the wrong sign. Among undoped semimetals it had the measured sign in CoSi, NbP, NbAs, TaAs and ScAs, but on r²SCAN's bands not in Fe₂VAl.", "Doping only moves the Fermi level in the static crystal's bands, which is crude at 10²¹ per cm³. Phonon drag and polarons are left out, and whether the crystal can be so doped or so heated isn't calculated.", "The remaining notes are on the crystal's structure and ground state.", "r²SCAN+rVV10 puts Cu's and Ag's filled d levels too high, so such a compound's gap is typically 0.6 to 1.1 eV too narrow, and can close."], "caution": "Some of these results are doubtful; see the notes after them.", "values": {"net_doping_per_cm3": [1e+18, 1e+19, 1e+20, 1e+21], "seebeck_coefficient_microvolt_per_K": {"300 K": [-20, 6, 95, 54], "600 K": [-39, -23, 104, 100], "900 K": [-44, -35, 60, 131]}, "seebeck_coefficient_with_scattering_by_density_of_states_microvolt_per_K": {"300 K": [-89, -97, -31, 21], "600 K": [-80, -85, -97, 26], "900 K": [-71, -74, -91, -2]}, "seebeck_coefficient_by_axis_microvolt_per_K": {"best conducting": {"300 K": [-5, 25, 97, 53], "600 K": [-25, -7, 114, 98], "900 K": [-30, -20, 75, 129]}, "second": {"300 K": [-47, -24, 101, 51], "600 K": [-61, -45, 113, 94], "900 K": [-64, -55, 55, 124]}, "third": {"300 K": [-11, 13, 80, 62], "600 K": [-34, -20, 74, 111], "900 K": [-41, -32, 43, 144]}}, "conductivity_over_relaxation_time_1e18_per_ohm_m_s": {"300 K": [2.4, 2.4, 4.2, 32], "600 K": [4.7, 4.6, 5.3, 31], "900 K": [8.0, 7.9, 7.7, 30]}, "conductivity_over_relaxation_time_by_axis_1e18_per_ohm_m_s": {"best conducting": {"300 K": [2.9, 2.9, 5.8, 41], "600 K": [5.6, 5.5, 6.9, 40], "900 K": [9.4, 9.3, 9.5, 38]}, "second": {"300 K": [2.4, 2.3, 4.2, 31], "600 K": [4.7, 4.4, 5.1, 30], "900 K": [7.9, 7.7, 7.3, 28]}, "third": {"300 K": [2.0, 2.0, 2.7, 24], "600 K": [4.0, 3.9, 4.0, 24], "900 K": [6.7, 6.6, 6.3, 23]}}, "undoped_seebeck_coefficient_microvolt_per_K": {"300 K": -24, "600 K": -41, "900 K": -45}, "undoped_seebeck_coefficient_with_scattering_by_density_of_states_microvolt_per_K": {"300 K": -88, "600 K": -80, "900 K": -71}, "undoped_seebeck_coefficient_by_axis_microvolt_per_K": {"best conducting": {"300 K": -9, "600 K": -26, "900 K": -31}, "second": {"300 K": -49, "600 K": -62, "900 K": -65}, "third": {"300 K": -14, "600 K": -35, "900 K": -42}}, "undoped_conductivity_over_relaxation_time_1e18_per_ohm_m_s": {"300 K": 2.4, "600 K": 4.8, "900 K": 8.0}, "undoped_conductivity_over_relaxation_time_by_axis_1e18_per_ohm_m_s": {"best conducting": {"300 K": 2.9, "600 K": 5.6, "900 K": 9.4}, "second": {"300 K": 2.5, "600 K": 4.7, "900 K": 7.9}, "third": {"300 K": 2.0, "600 K": 4.0, "900 K": 6.8}}, "undoped_carriers_of_each_sign_per_cm3": {"300 K": 1.3e+19, "600 K": 2.9e+19, "900 K": 5.6e+19}, "fermi_level_below_the_valence_band_top_eV": {"300 K": [0.01, 0.02, 0.09, 0.28], "600 K": [-0.03, -0.02, 0.06, 0.27], "900 K": [-0.06, -0.05, 0.01, 0.24]}, "conductivity_mass_in_electron_masses": {"300 K": [0.66, 0.67, 0.75, 0.88], "600 K": [0.77, 0.77, 0.8, 0.91], "900 K": [0.85, 0.85, 0.86, 0.96]}, "seebeck_mass_in_electron_masses": {"300 K": [0.86, 0.88, 1.0, 1.8], "600 K": [1.2, 1.2, 1.3, 1.8], "900 K": [1.4, 1.4, 1.5, 1.8]}, "highest_power_factor_over_relaxation_time_1e10_W_per_m_K2_s": {"300 K": 9.4, "600 K": 31, "900 K": 51}, "doping_at_that_power_factor_per_cm3": {"300 K": 1e+21, "600 K": 1e+21, "900 K": 1e+21}, "seebeck_coefficient_at_that_power_factor_microvolt_per_K": {"300 K": 54, "600 K": 100, "900 K": 131}, "overlap_of_these_bands_eV": 0.1}, "structure": {"cell": {"a": 8.395, "b": 8.381, "c": 7.148, "beta": 125.47}, "sites": [["Cu", "4b", 0, 0.2364, 0], ["Hg", "2a", 0.4913, 0, 0.4813], ["Sn", "2a", 0.9774, 0, 0.4819], ["Te", "2a", 0.381, 0, 0.7805], ["Se", "2a", 0.8843, 0, 0.7687], ["Se", "4b", 0.3508, 0.2574, 0.2052]], "relaxed_in": "r²SCAN+rVV10", "starting_structure": "a calculated one from the Open Quantum Materials Database"}, "ground_state": {"method": "r²SCAN+rVV10", "program": "dft", "energy_above_hull_meV_per_atom": 30, "magnetic_order": "none"}, "notes_on_the_results": {"notes": ["The undoped crystal's own electrons and holes change the coefficient by 10 μV/K or more up to 10²⁰ per cm³ at 300 K, up to 10²⁰ at 600 K and up to 10²⁰ at 900 K, and the second set's often at heavier doping and lower temperature too. Those values, of which some even have their sign reversed, hang on the overlap, and on giving electrons and holes the same relaxation time. r²SCAN can close a real gap.", "The bands have an overlap of 0.10 eV, against an overlap of 0.05 eV without spin–orbit coupling. A narrow gap or an overlap can change much with the method, and these results with it.", "Within 0.3 eV of their top, the valence bands have maxima at a point near k = (0.06, 0, −0.05) (2 valleys, with one spin), at a point near k = (0.07, 0.04, −0.07) (2 valleys, with one spin, 0.19 eV lower) and at a point near k = (0.08, 0, −0.07) (2 valleys, with one spin, 0.20 eV lower). Here k is in the reciprocal axes of the conventional cell. Valleys with a barrier of under 15 meV between them count as one. Where the coupling parts the spins, a valley that is named for a point may lie beside it.", "If the real crystal has a gap, even HSE06 may leave it too narrow or closed, since the structure was relaxed without one, which can move the bonds that set it.", "The undoped values hang on the overlap, and the coefficient above all on the assumption that electrons and holes have the same relaxation time.", "The highest power factor is sought among the dopings of 10¹⁷ to 10²¹ per cm³ that give the coefficient the carriers' own sign, and leave the Fermi level within 0.5 eV of the overlap. At 300, 600 and 900 K it is still rising at one of those limits. At 300 K its coefficient is under 100 μV/K in size, so the carriers' own conduction of heat would leave a poor thermoelectric."]}, "run_times": {"this_property": ["r²SCAN single point (8 atoms, 48 k-points): 12 s on 4 vCPUs (AMD EPYC).", "r²SCAN single point (8 atoms, 420 k-points): 24 s on 16 vCPUs (AMD EPYC).", "r²SCAN single point with band energies (8 atoms, 245 k-points, bands at 334 k-points): 37 s on 16 vCPUs (AMD EPYC).", "r²SCAN single point with band energies, 2 runs (8 atoms, 245 k-points): 28 s (bands at 15 k-points) and 28 s (bands at 10 k-points) on 4 vCPUs (AMD EPYC).", "r²SCAN+SOC single point with band energies, 4 runs (8 atoms, 245 k-points): from 58 s (bands at 63 k-points) to 2.1 min (bands at 194 k-points) on 16 vCPUs (AMD EPYC), summing to 6.2 min.", "BoltzTraP2, band interpolation and Boltzmann transport (8 atoms, 12 bands, 583 irreducible k-points): 26 s on 4 vCPUs (Intel Xeon).", "BoltzTraP2, band interpolation and search for valleys (8 atoms, 12 bands, 583 irreducible k-points): 24 s on 4 vCPUs (Intel Xeon).", "Together these used 2.1 vCPU-hours."]}}